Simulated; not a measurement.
{"property": "binding energies and charge levels of a defect pair", "host": "4H-SiC", "formula": "SiC", "space_group": "P6_3mc", "defect": "As on a site of Si next to B on a site of Si", "symbol": "As_Si–B_Si", "method": "The defects' values and the gaps are calculated by DFT, and not measured. The main ones are the hybrid HSE06's, with r²SCAN's beside them where those were obtained. The program is the DFT code, a plane-wave PAW code, at 420 eV, with one mean-value k-point in each supercell. In every functional the cell is held at r²SCAN's lattice, and the host's sites and the distances between them are r²SCAN's. At each charge r²SCAN relaxed many starts in the small cell (sites, bonds made or broken, spins and random moves), and the best of those in the main cell. HSE06 then relaxed the best few at the charges that might be stable, with further starts where a carrier might settle on one atom. In the main cell the lowest states' energies add r²SCAN's change from that k-point to a 2×2×2 mesh. Charged cells have Kumagai and Oba's correction (Phys. Rev. B 89, 195205), by our own code, with the static permittivity. Band edges are the perfect crystal's in the same functional, a hybrid's from a coarse mesh plus r²SCAN's change to a fine one, and they aren't shifted to the measured gap. As a check of the size, r²SCAN's lowest structures were relaxed again in the large cell. There is no spin–orbit coupling, dispersion term or vibrational energy. Each run's spin is collinear and fixed. Open shells with no net spin were tried only on dangling bonds in a covalent crystal, or where some moments had turned over by themselves. Holes on separate anions were mostly tried only with parallel spins, so their net spin is undecided.", "known_error": "Against 60 measured levels of pairs, most of them in Si and none a deep one in an oxide, this method's HSE06 missed by 0.09 eV on average and by at most 0.42, so close levels or spins may be in the wrong order, and 14 of the 60 came out metastable or at or beyond a band's edge. Against 18 measured binding energies HSE06 missed by 0.21 eV on average and by at most 0.74, nearly always binding too strongly. Other functionals' values weren't checked against measurements. Levels in wide-gap oxides and nitrides are probably less sure, since they move with the share of exact exchange. The large cell moved about 95% of r²SCAN's levels and bindings by 0.09 eV or less, though it tends to move a layered host's further. Searching 61 defects again, with three times the random moves, found a lower state in HSE06 for 5 of them, by 0.2 to 0.5 eV, and at 7 of 183 stable charges.", "definitions": "The two parts are nearest neighbours of their kinds of site, and an interstitial lies beside its partner or on an atom beside it. A binding energy is the separate parts' energy less the pair's, so it's positive where they attract. At a fixed charge the parts share it in the cheapest way that their counted states allow, which may leave a hole (h⁺) or an electron (e⁻) to the crystal. At a given Fermi level each has its own stable charge, and electrons come and go at that level. A neutral defect is the lowest of its neutral state and its charged ones with their carriers given to the crystal, at the band's edge or self-trapped. Each charge has the lowest sites, shape and spin that were found for it, so a level may join states on unlike sites. Levels are thermodynamic. Stable charges, structures and unlabelled values are HSE06's. A level at or just beyond an edge is of a localised state, and may lie inside the real gap, above all where HSE06's is too narrow. Another functional's values are for the same charges, from its own valence band, and may lie outside its own gap. They're left out where no such state was obtained in it, or its lowest isn't counted. A state isn't counted if a carrier has over 30% of its weight spread on the far half of the atoms, so shallow, hydrogen-like levels are missing, and such a donor or acceptor shows as charged across the gap. Nor is one in which the host breaks down at an extreme charge, by joining its anions with more holes than the parts bring or by further atoms leaving their sites, though most that have a milder charge's shape do count, as do most pairs with v_O at +2. Such states weren't searched in full. A state's energy is its cell's less the perfect cell's, with its electrons exchanged at the valence band's top and no reservoir for its atoms. Its nearest atoms are in Å from its middle. An atom's moment is the spin in its share of the cell, which can be a neighbour's dangling bond's. A small v is a vacancy.", "notes_with_values_in_HSE06_unless_they_name_another_method": [], "band_gap_eV": {"HSE06": 3.14, "r2SCAN": 2.6}, "binding_energies": {"at_fixed_charge": [{"reaction": "As_Si(+1) + B_Si(-1) → As_Si–B_Si(0)", "binding_eV": {"HSE06": 0.57, "r2SCAN": 0.57, "r2SCAN_in_the_large_cell": 0.55}}], "by_fermi_level_in_HSE06": [{"fermi_level": "the valence band's top", "reaction": "As_Si(+1) + B_Si(0) + e⁻ → As_Si–B_Si(0)", "binding_eV": {"HSE06": 0.27}}, {"fermi_level": "mid-gap", "reaction": "As_Si(+1) + B_Si(-1) → As_Si–B_Si(0)", "binding_eV": {"HSE06": 0.57}}, {"fermi_level": "the conduction band's bottom", "reaction": "As_Si(+1) + B_Si(-1) → As_Si–B_Si(0)", "binding_eV": {"HSE06": 0.57}}], "between_neutral_defects_in_HSE06": {"binding_eV": {"HSE06": 3.41}, "with_their_carriers_in_the_crystal": ["As_Si(+1)"]}, "further_apart_in_r2SCAN": {"charge": 0, "about": "Some pairings beyond nearest neighbours, on the nearest pair's kinds of site, each relaxed once at its spin, with no search. A negative energy means that it's bound more strongly.", "pairings": [{"sites_apart_Å": 4.36, "energy_above_the_nearest_pair_eV": {"r2SCAN": 0.2}}, {"sites_apart_Å": 4.36, "energy_above_the_nearest_pair_eV": {"r2SCAN": 0.21}}]}}, "stable_charges_in_HSE06": [0], "charge_transition_levels": [], "parts_alone": {"As_Si": {"stable_charges_in_HSE06": [1], "charge_transition_levels": []}, "B_Si": {"stable_charges_in_HSE06": [0, -1], "charge_transition_levels": [{"transition": "(0/-1)", "above_valence_band_eV": {"HSE06": 0.29}, "below_conduction_band_in_HSE06_eV": 2.85}], "levels_at_or_just_beyond_an_edge_in_HSE06": [{"transition": "(+1/0)", "above_valence_band_eV": {"HSE06": -0.08}, "below_conduction_band_in_HSE06_eV": 3.22}]}}, "states": [{"method": "HSE06, with r²SCAN's change to the finer mesh in its energy", "charge": 0, "stable_for_fermi_levels_eV": [0.0, 3.14], "net_spin_μB": 0, "structure": "One As lies on a 4-fold site of Si, with 4 C at 1.92 to 1.94 Å. One B lies on a 4-fold site of Si, with 4 C at 1.75 to 1.77 Å. Those two atoms are 3.04 Å apart.", "energy_eV": {"HSE06": -3737.188}, "of_which_Kumagai_Oba_correction_eV": 0, "nearest_atoms": ["As 0.00 -0.89 -1.24", "B 0.00 0.89 1.24", "C 1.44 1.70 0.64", "C -1.44 1.70 0.64", "C 0.00 0.87 3.00", "C 0.00 -0.80 0.69", "C -1.56 -0.01 -1.92", "C 1.56 -0.01 -1.92", "C 0.00 -2.70 -1.91"], "next_state_found": {"method": "HSE06, with r²SCAN's change to the finer mesh in its energy", "higher_by_eV": {"HSE06": 0.04}, "net_spin_μB": 0, "structure": "One As lies on a 4-fold site of Si, with 4 C at 1.92 to 1.94 Å. One B lies on a 4-fold site of Si, with 4 C at 1.75 to 1.77 Å. Those two atoms are 3.04 Å apart."}}], "search": {"charges_tried": [-2, -1, 0, 1, 2], "r2SCAN_relaxations_in_the_small_cell": 266, "r2SCAN_relaxations_in_the_main_cell": 17, "HSE06_relaxations": 3}, "host_crystal": {"lattice": "relaxed in r²SCAN", "primitive_cell_Å": ["3.0775 0.0000 0.0000", "-1.5388 2.6652 0.0000", "0.0000 0.0000 10.0765"], "atoms_Å": ["Si 0.0000 0.0000 10.0762", "Si 0.0000 0.0000 5.0380", "Si 0.0000 1.7768 2.5194", "Si 1.5388 0.8884 7.5577", "C 0.0000 0.0000 1.8885", "C 0.0000 0.0000 6.9268", "C 0.0000 1.7768 4.4143", "C 1.5388 0.8884 9.4526"], "static_permittivity_in_r2SCAN_xx_yy_zz": [9.7, 9.7, 10.4], "supercells": {"small": {"atoms": 96, "nearest_image_Å": 10.7}, "main": {"atoms": 160, "nearest_image_Å": 12.3, "matrix": [[0, 4, 0], [2, -1, -1], [-5, -2, 0]], "k_point": [0.188, 0.145, 0.25]}, "large": {"atoms": 320, "nearest_image_Å": 15.9}}}, "run_times": ["search of many r²SCAN relaxations, four at a time, in the small cell, 9 runs (96 atoms): 611 to 877 s each on 16 vCPUs (AMD EPYC).", "r²SCAN relaxation, in the main cell, 22 runs: 28 to 95 s each on 8 vCPUs (AMD EPYC, Intel Xeon).", "HSE06 band edges, in the primitive cell (8 atoms): 8 s on 32 vCPUs (AMD EPYC).", "r²SCAN band edges, in the primitive cell, 2 runs (8 atoms): 6 to 10 s each on 32 vCPUs (AMD EPYC).", "HSE06 relaxation, in the main cell, 4 runs: 5 to 6 s each on one H100.", "r²SCAN single point, in the main cell on 2×2×2 k-points, 11 runs: 24 to 44 s each on 16 vCPUs (AMD EPYC, Intel Xeon).", "r²SCAN single point, in the main cell, 3 runs: 20 to 25 s each on 8 vCPUs (AMD EPYC).", "r²SCAN relaxation, in the large cell: 31 s on 32 vCPUs (AMD EPYC).", "r²SCAN relaxation, in the large cell: 5 s on one H100."]}